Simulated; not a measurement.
{"formula": "Ni21Al2B6", "space_group": "Fm-3m", "property": "electric field gradients and quadrupole couplings", "method": {"name": "r²SCAN", "program": "our DFT code", "known_error": "In our tests on 74 crystals, none a known magnet or with a U, 83 quadrupole couplings lay typically 10% from the measured ones, but small ones can be far off, and in four salts with nearly degenerate d orbitals Fe's Mössbauer splittings were mostly 1.6 to 3 times too large."}, "notes": ["The gradients are for atoms at rest. Vzz is the tensor's principal value of largest size. A coupling is the size of eQVzz/h, for the isotope's tabulated quadrupole moment Q (Stone, IAEA, INDC(NDS)-0833, 2021). A site's number counts its element's sites in the structure's order.", "The gradients are those of the magnetic state, whose order, uneven filling of the orbitals or slight distortion can give a site a gradient or an asymmetry that the structure's symmetry forbids. Where it makes a site's atoms differ, the largest is given. An NQR line leaves out the hyperfine field of that order, which would split it.", "The remaining notes are on the crystal's structure and ground state.", "r²SCAN can give a metal moments that are too large, or that the real one lacks, and can choose the wrong order."], "caution": "Some of these results are doubtful; see the notes after them.", "structure": {"cell": {"a": 10.359}, "sites": [["Ni", "4a", 0, 0, 0], ["Ni", "32f", 0.3826, 0.3826, 0.3826], ["Ni", "48h", 0, 0.169, 0.169], ["Al", "8c", 0.25, 0.25, 0.25], ["B", "24e", 0.2733, 0, 0]], "relaxed_in": "r²SCAN", "starting_structure": "a calculated one from the Materials Project"}, "values": {"sites": {"Ni1": {"Vzz_1e21_V_per_m2": 0.0}, "Ni2": {"Vzz_1e21_V_per_m2": 1.04, "asymmetry": 0.0, "isotope": "61Ni", "quadrupole_coupling_size_MHz": 4.07, "highest_NQR_line_MHz": 2.04}, "Ni3": {"Vzz_1e21_V_per_m2": -1.04, "asymmetry": 0.41, "isotope": "61Ni", "quadrupole_coupling_size_MHz": 4.07, "highest_NQR_line_MHz": 2.09}, "Al": {"Vzz_1e21_V_per_m2": 0.0}, "B": {"Vzz_1e21_V_per_m2": 0.24, "asymmetry": 0.0, "Vzz_axis": "along ⟨100⟩", "isotope": "11B", "quadrupole_coupling_size_MHz": 0.234, "highest_NQR_line_MHz": 0.117}}}, "ground_state": {"method": "r²SCAN", "program": "our DFT code", "energy_above_hull_meV_per_atom": 0, "magnetic_order": "ferromagnetic"}, "notes_on_the_results": {"notes": ["Among the atoms of B, Vzz lies along 3 different directions.", "By Löwdin's projections, B's p orbital along the axis of Vzz holds 0.96 electrons, and the two across it 0.98 each on average. These counts move charge from anions to cations, so they compare only between sites with like neighbours, and to about 0.03 electron. In our tests an imbalance of under 0.2 electron followed the gradient poorly.", "The gradient at Ni2 and Ni3 is less sure than the known error says. In our repeats of gradients over 0.3 × 10²¹ V/m² that passed our other checks, our DFT code's and VASP's sizes differed by over a quarter at 17 of 48 sites of Ni and 12 of 44 of Ir, against 4% of all others.", "At Ni2 and Ni3, a coarser mesh of k-points may change the gradient by up to a quarter, or by 0.04 × 10²¹ V/m² where it is small."]}, "run_times": {"this_property": ["Our DFT code, r²SCAN single point with electric field gradients, 2 runs (29 atoms, spin-polarised): 41 s (6×6×6 k-mesh) and 59 s (7×7×7 k-mesh) on 16 vCPUs (Intel Xeon).", "Our DFT code, r²SCAN single point (29 atoms, 8×8×8 k-mesh, spin-polarised): 88 s on 16 vCPUs (Intel Xeon).", "Together these used 50 vCPU-minutes."]}}